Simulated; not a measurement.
{"formula": "Na3CoGa3O8", "space_group": "R-3m", "property": "refractive index and optical absorption", "method": {"name": "r²SCAN+U by independent particles, moved to HSE06's gap, without excitons, local fields, phonons or spin–orbit coupling", "program": "dft", "known_error": "We have no test on magnets, and in our tests on 54 other crystals with direct gaps over 1.2 eV, it missed the refractive index measured below the gap by 3% on average."}, "notes": ["In a magnet one shift for all transitions is crude, and those within an ion's own shell, which colour many such crystals, are missing.", "The onsets share the error of HSE06's gap. In our tests on 44 magnetic insulators of 3d metals, HSE06 missed the measured gap, mostly an edge of absorption, by 0.7 eV on average, and was usually too wide.", "The remaining notes are on the crystal's structure and ground state.", "In our tests on oxides, the gap in r²SCAN with a U missed measured ones by 0.5 eV on average, and was about as often too wide as too narrow.", "r²SCAN+U can choose the wrong magnetic order, or give one to a crystal that really has none."], "caution": "The crystal's structure or ground state is in some doubt; see the notes after the results.", "values": {"refractive_index_at_long_wavelengths": 1.97, "electronic_permittivity": 3.89, "refractive_index_at_589_nm": 2.06, "refractive_index_at_589_nm_by_polarisation": {"across c": 2.14, "along c": 1.9}, "birefringence_at_long_wavelengths": 0.192, "birefringence_at_589_nm": 0.238, "abbe_number": 13, "onset_of_direct_absorption_at_1_per_μm_eV": 3.35, "onset_above_band_gap_eV": 0.4, "onset_of_direct_absorption_at_10_per_μm_eV": 3.57, "direct_absorption_at_589_nm_per_μm": 0, "efficiency_of_an_ideal_solar_cell_0.5_μm_thick_by_direct_absorption_percent": 2.1}, "structure": {"cell": {"a": 5.863, "c": 16.106}, "sites": [["Na", "9d", 0.5, 0, 0.5], ["Co", "3a", 0, 0, 0], ["Ga", "9e", 0.5, 0, 0], ["O", "6c", 0, 0, 0.2684], ["O", "18h", 0.1592, 0.8408, 0.0625]], "relaxed_in": "r²SCAN+U (U = 2.3 eV on Co)", "starting_structure": "a calculated one from the Alexandria database"}, "ground_state": {"method": "r²SCAN+U", "program": "dft", "energy_above_hull_meV_per_atom": 17, "magnetic_order": "ferromagnetic", "kind_of_order_is_decided_in_this_method": false}, "notes_on_the_results": {"notes": ["Every transition is moved up by 1.12 eV, which makes the least direct gap 3.12 eV, as in HSE06. The band gap in HSE06 is 2.94 eV, and without a phonon or the flip of a spin nothing is absorbed between the two.", "The transition across r²SCAN+U's least direct gap, at Γ, is forbidden or nearly so: its Kane energy 2|p|²/m is under 0.01 eV. The first transition at that point whose mean Kane energy is 1 eV or more lies 1.18 eV higher.", "Some polarisation reaches 1 per μm at 3.31 eV, and at 3.53 eV all of them do, a spread of 0.22 eV. By axis, it is first reached at 3.31 eV across c and 3.53 eV along c.", "Up to 10 eV, the mean ε₂, smoothed by 0.1 eV, has peaks of 3.3 at 4.0 eV, 3.4 at 5.2 eV, 2.3 at 6.7 eV and 1.7 at 9.2 eV.", "Sunlight (AM1.5G) offers 2.2 mA/cm² above the band gap of 2.94 eV, of which a film 500 nm thick on a mirror, with no reflection at its front, absorbs 0.9 by direct transitions. With only the radiative loss of a perfect absorber with that gap, a film's efficiency would be 2.1%.", "The remaining notes are on the crystal's structure and ground state.", "The magnetic order is undecided, since the lowest states are too close to rank with confidence.", "The gap depends on the order: in r²SCAN+U and on the same k-points, another state, with opposed spins and no net moment, has a gap that is 0.18 eV wider."]}, "run_times": {"this_property": ["HSE06 single point with band energies (15 atoms, 50 k-points, bands at 3 k-points, spin-polarised): 52 s on 16 vCPUs (Intel Xeon).", "r²SCAN+U single point with independent-particle optics (15 atoms, 320 k-points, 110 bands, k·p interpolation between the k-points, spin-polarised): 18 s on 16 vCPUs (AMD EPYC).", "r²SCAN+U single point with independent-particle optics (15 atoms, 320 k-points, 1 k-point for the optics, 26 empty bands, spin-polarised): 26 s on 16 vCPUs (Intel Xeon).", "Together these used 26 vCPU-minutes."]}}